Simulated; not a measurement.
{"formula": "La8MgHf4O20", "space_group": "Pm", "property": "relaxed structure and formation energy", "method": {"name": "r²SCAN", "program": "dft", "known_error": "On oxides and halides in our tests, it missed measured formation enthalpies by 0.07 eV per atom and volumes by 1% on average. Its competing phases and elements may have used any of our builds. Put on one zero, their energies agreed within 0.13 meV per atom in nine of ten, but about one magnetic run in fifty ended in another state."}, "notes": ["The values with spin–orbit coupling rest on a further run, with no atom moved. All the others leave it out.", "The hull is built from a list of measured and predicted phases of these elements, in the same method. Most of those were relaxed by a learned potential and then loosely by DFT, which in a few left the potential's cell as it was.", "In our tests the cohesive energies of 22 transition metals missed by 0.4 eV per atom on average, and a compound carries its elements' errors in proportion.", "A label such as La1 counts that element's sites, in the structure's order.", "The relaxed crystal is itself among the listed phases, one from the Materials Project.", "The gap in r²SCAN is typically 20 to 30% too narrow, by our tests."], "caution": "Some of these results are doubtful; see the notes after them.", "values": {"formation_energy_eV_per_atom": -3.607, "energy_above_hull_meV_per_atom": 76, "cohesive_energy_eV_per_atom": 7.11, "band_gap_eV": 1.12, "gap_is_direct": true, "least_direct_gap_eV": 1.12, "density_g_per_cm3": 6.79, "volume_Å3_per_atom": 16.08, "magnetic_order": "none", "formation_energy_with_spin_orbit_eV_per_atom": -3.607, "band_gap_with_spin_orbit_eV": 1.11, "least_direct_gap_with_spin_orbit_eV": 1.11, "dimensions_of_bonding": 3, "is_polar": true, "nearest_neighbours_Å": {"Hf–O": 1.93, "Mg–O": 2.0, "La–O": 2.3}, "neighbours": {"La1": "7 O (5 at 2.36 to 2.59 and 2 at 2.97 Å) [1 more O at 3.60 Å]", "La2, La3, La5 and La6": "7 O at 2.40 to 2.74 Å [more O from 3.38 Å]", "La4": "7 O at 2.45 to 2.69 Å", "La7": "7 O at 2.30 to 2.55 Å", "La8": "8 O at 2.43 to 2.71 Å [LaO₈ cube]", "Mg": "4 O (1 at 2.00, 2 at 2.24 and 1 at 2.29 Å) [MgO₄, all to one side, with angles of 74, 100, 123 and 166°]", "Hf1 and Hf4": "5 O at 1.97 to 2.14 Å [distorted HfO₅ square pyramid]", "Hf2 and Hf3": "5 O at 1.93 to 2.07 Å [HfO₅ square pyramid]", "O1 and O12": "1 Hf at 1.93 to 1.94 Å and 2 La at 2.50 to 2.53 Å", "O2 and O11": "4 La at 2.36 to 2.61 Å", "O3, O5, O9, O10, O13, O15, O17 and O20": "1 Hf at 1.97 to 2.06 Å and 3 La at 2.40 to 2.61 Å", "O4, O14 and O19": "2 Hf at 2.06 to 2.08 Å (142 to 145° apart) and 2 La at 2.47 to 2.71 Å", "O6": "1 Mg at 2.00 Å, 1 Hf at 2.06 Å and 2 La at 2.55 Å", "O7 and O16": "4 La at 2.30 to 2.54 Å", "O8": "2 Hf at 2.14 Å, 1 Mg at 2.29 Å and 2 La at 2.59 and 2.74 Å", "O18": "1 Hf at 2.14 Å, 2 Mg at 2.24 Å and 3 La (1 at 2.49 and 2 at 2.97 Å)"}, "shortest_distances_of_other_pairs_Å": {"Mg–Hf": 2.9, "La–Mg": 3.25, "La–Hf": 3.55, "La–La": 3.82, "Mg–Mg": 3.94, "Hf–Hf": 3.94}, "lowest_mixture_of_other_formulas": [{"formula": "La2Hf2O7", "space_group": "Fd-3m", "share_of_atoms": 0.611, "formation_energy_eV_per_atom": -3.848, "structure_is_from": "the Materials Project"}, {"formula": "La2O3", "space_group": "P-3m1", "share_of_atoms": 0.261, "formation_energy_eV_per_atom": -3.683, "structure_is_from": "the Materials Project"}, {"formula": "La2MgHfO6", "space_group": "P2_1/c", "share_of_atoms": 0.101, "formation_energy_eV_per_atom": -3.634, "structure_is_from": "Alexandria"}, {"formula": "LaMg3", "space_group": "Fm-3m", "share_of_atoms": 0.027, "formation_energy_eV_per_atom": -0.152, "structure_is_from": "the Materials Project"}], "energy_above_that_mixture_meV_per_atom": 76}, "structure": {"cell": {"a": 11.243, "b": 3.935, "c": 11.992, "beta": 91.1}, "sites": [["La", "1a", 0, 0, 0], ["La", "1a", 0.0176, 0, 0.3407], ["La", "1a", 0.491, 0, 0.6284], ["La", "1a", 0.5196, 0, 0.288], ["La", "1b", 0.2413, 0.5, 0.7857], ["La", "1b", 0.258, 0.5, 0.1319], ["La", "1b", 0.7375, 0.5, 0.8166], ["La", "1b", 0.7496, 0.5, 0.4883], ["Mg", "1a", 0.7103, 0, 0.03], ["Hf", "1a", 0.4502, 0, 0.9569], ["Hf", "1a", 0.95, 0, 0.6758], ["Hf", "1b", 0.3066, 0.5, 0.4457], ["Hf", "1b", 0.7876, 0.5, 0.193], ["O", "1a", 0.116, 0, 0.7222], ["O", "1a", 0.1227, 0, 0.1624], ["O", "1a", 0.3647, 0, 0.8048], ["O", "1a", 0.3606, 0, 0.4527], ["O", "1a", 0.3798, 0, 0.112], ["O", "1a", 0.6158, 0, 0.8872], ["O", "1a", 0.6235, 0, 0.4732], ["O", "1a", 0.8564, 0, 0.1662], ["O", "1a", 0.8666, 0, 0.8272], ["O", "1a", 0.8992, 0, 0.5129], ["O", "1b", 0.1103, 0.5, 0.9628], ["O", "1b", 0.1421, 0.5, 0.3966], ["O", "1b", 0.351, 0.5, 0.6127], ["O", "1b", 0.3898, 0.5, 0.9559], ["O", "1b", 0.3898, 0.5, 0.298], ["O", "1b", 0.6186, 0.5, 0.6585], ["O", "1b", 0.6545, 0.5, 0.2971], ["O", "1b", 0.8033, 0.5, 0.0158], ["O", "1b", 0.8921, 0.5, 0.6733], ["O", "1b", 0.897, 0.5, 0.3251]], "relaxed_in": "r²SCAN", "before_relaxation": {"source": "a calculated one from the Materials Project", "space_group": "Pm", "cell": {"a": 11.307, "b": 3.94, "c": 12.062, "beta": 90.97}, "sites": [["La", "1a", 0, 0, 0], ["La", "1a", 0.0198, 0, 0.3392], ["La", "1a", 0.4921, 0, 0.6245], ["La", "1a", 0.523, 0, 0.2855], ["La", "1b", 0.2388, 0.5, 0.7787], ["La", "1b", 0.2595, 0.5, 0.1277], ["La", "1b", 0.7378, 0.5, 0.8173], ["La", "1b", 0.751, 0.5, 0.4874], ["Mg", "1a", 0.7038, 0, 0.0335], ["Hf", "1a", 0.4459, 0, 0.9492], ["Hf", "1a", 0.948, 0, 0.6744], ["Hf", "1b", 0.3097, 0.5, 0.4408], ["Hf", "1b", 0.7924, 0.5, 0.1934], ["O", "1a", 0.1149, 0, 0.7169], ["O", "1a", 0.126, 0, 0.1598], ["O", "1a", 0.3616, 0, 0.798], ["O", "1a", 0.3645, 0, 0.4481], ["O", "1a", 0.382, 0, 0.106], ["O", "1a", 0.6132, 0, 0.8879], ["O", "1a", 0.6249, 0, 0.4717], ["O", "1a", 0.8638, 0, 0.1692], ["O", "1a", 0.8655, 0, 0.8264], ["O", "1a", 0.8992, 0, 0.5119], ["O", "1b", 0.1088, 0.5, 0.9603], ["O", "1b", 0.1451, 0.5, 0.3935], ["O", "1b", 0.3517, 0.5, 0.6079], ["O", "1b", 0.3855, 0.5, 0.9488], ["O", "1b", 0.3929, 0.5, 0.2929], ["O", "1b", 0.6188, 0.5, 0.6592], ["O", "1b", 0.6574, 0.5, 0.296], ["O", "1b", 0.8039, 0.5, 0.0165], ["O", "1b", 0.8899, 0.5, 0.6726], ["O", "1b", 0.8999, 0.5, 0.327]]}}, "notes_on_the_results": {"notes": ["DFT reaches this structure both by itself and after a learned potential has taken the relaxation's first steps. No distortion of lower symmetry was looked for, except any that an order of spins or orbitals brings, so the crystal may be unstable against one.", "Through its 7 to 8 O, each La shares a face with 0 to 1 Mg, edges with 5 to 9 La, 0 to 2 Mg and 2 to 3 Hf, and corners with 0 to 2 La, 0 to 2 Mg and 0 to 3 Hf. Through its 4 O, Mg shares a face with 1 La, edges with 2 La and 2 Hf, and corners with 3 La, 2 Mg (Mg–O–Mg 123°) and 1 Hf. Through its 5 O, Hf1 shares edges with 4 La, and corners with 4 La, 1 Mg and 2 Hf (Hf–O–Hf 142°). Through their 5 O, Hf2 and Hf3 each share edges with 4 La, and corners with 4 La and 2 Hf (Hf–O–Hf 143 to 145°). Through its 5 O, Hf4 shares edges with 5 La and 2 Mg, and corners with 3 La and 2 Hf (Hf–O–Hf 134°).", "The formation energy is relative to double hcp La, hcp Mg, hcp Hf and O₂ molecules.", "Learned potentials relaxed some other structures of this formula and put them higher, and DFT didn't calculate them, so one may still be lower.", "No moments survive from a start with parallel spins.", "The band gap is direct, at the zone-boundary point k = (0.5, 0.5, 0). The conduction bands are as low at the zone-boundary point k = (0, 0.5, 0), to within 0.01 eV. Here k is in the reciprocal axes of the conventional cell."]}, "run_times": {"relaxation_and_ground_state": ["The learned potential PET-MAD, first guess at the structure, which DFT may not use (33 atoms): 20 s on 4 vCPUs (AMD EPYC).", "r²SCAN single point, 3 runs (33 atoms): from 20 s (84 k-points) to 44 s (20 k-points, spin-polarised) on 16 vCPUs, summing to 99 s.", "r²SCAN single point (33 atoms, 12 k-points): 43 s on 4 vCPUs (Intel Xeon).", "r²SCAN relaxation, 2 runs (33 atoms): 36 s (12 k-points, 8 steps) and 37 s (48 k-points, 9 steps) on 16 vCPUs.", "r²SCAN single point with band energies, 2 runs (33 atoms, 20 k-points): 19 s (bands at 34 k-points) and 41 s (bands at 67 k-points) on 16 vCPUs (AMD EPYC).", "r²SCAN+SOC single point with band energies (33 atoms, 12 k-points, bands at 12 k-points): 42 s on 16 vCPUs (AMD EPYC).", "Together these used 77 vCPU-minutes."]}}